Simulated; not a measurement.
{"material": "amorphous SiO₂/largely crystalline HfO₂ with an oxide layer of 75% Tl and 25% Ti", "family": "dipole layers between amorphous silica and largely crystalline hafnia", "design": {"dopant": "Tl", "codopant": "Ti", "share": 25}, "added_cations_1e14_per_cm2": {"Ti": 1.81, "Tl": 5.44}, "method": "Learned potentials made this structure. NEP89 quenched the two films, and PET-MAD relaxed them, and then, with every mass set to 25 u, melted the middle of the stack at 5000 K, held it at 3200 K for 4.5 ps, cooled it to 1400 K in 9 ps and then to 100 K, and relaxed it. r²SCAN at 500 eV (PAW, Γ point, dipole correction) then relaxed it for up to 12 steps, towards 0.12 eV/Å. Atoms tagged 0 stayed where the potentials put them, and those tagged 2 moved as one body. The undoped stacks' and crystalline oxides' values were calculated beforehand in the DFT code, with the same PAW files. A threshold shift is the vacuum step of a blank, which is the same stack with a layer of HfO₂, less this stack's.", "check_against_measurements": "This method missed its check: for six elements, differences between mean shifts were 0.32 V off, where 0.25 was allowed and predicting no change gives 0.44. That supports a large change's direction, and not its size. The other quantities are unchecked. Measured with Ti alone, in other stacks: about +0.25 V for 1 nm of its oxide (Maeng et al., Applied Physics Letters 96, 082905, 2010). No measured shift was compared for Tl.", "limits": "There is no silicon channel, gate metal or fixed charge, and the layer was put at the interface by hand. The potentials have no explicit long-range electrostatics. PET-MAD's energies favour large dipoles more than r²SCAN's do, so it probably exaggerates differences between layers. The slab's free faces can set its gap. The melt's height is fixed by an assumed volume for each oxide, which the added thickness mostly repeats.", "note": "This is one small glass. Its step scatters from glass to glass by 0.6 to 1.2 V, depending on the layer, so only the mean of many is a prediction. A state's shares are as the DFT code divides it among the atoms, and another division would give other shares.", "zero_of_the_shifts": "The blank only adds HfO₂ to HfO₂, which should shift nothing, yet its vacuum step lies 0.26 ± 0.05 V from that of the stack with no layer, for an unknown cause. So the zero of these shifts is unsure by about that much, and those from the blank were mostly more negative than the measured ones.", "threshold_shift_of_all_cells_V": {"mean": -0.962, "standard_error": 0.072, "cells": 125, "mean_from_the_stack_with_no_layer": -0.69}, "r2SCAN": {"vacuum_step_hafnia_less_silica_eV": -0.066, "slab_gap_eV": 3.2, "highest_filled_state_shares": {"O": 0.61, "Si": 0.0, "Hf": 0.04, "Tl": 0.35, "Ti": 0.0}, "lowest_empty_state_shares": {"O": 0.21, "Si": 0.02, "Hf": 0.01, "Tl": 0.04, "Ti": 0.72}, "threshold_shift_V": -1.522, "largest_force_left_eV_per_angstrom": 1.14, "dopants": {"Ti": {"effective_coordination_number": 5.22, "oxygen_bond_angstrom": 1.925, "share_of_its_oxygens_on_Si": 0.45, "share_of_its_oxygens_on_Hf": 0.55}, "Tl": {"effective_coordination_number": 4.46, "oxygen_bond_angstrom": 2.719, "share_of_its_oxygens_on_Si": 0.46, "share_of_its_oxygens_on_Hf": 0.58}}, "Si_O_Si_bridges": 44, "oxygens_on_one_Si": 8, "O_O_bonds": 0}, "structure_from_the_learned_potentials": {"cell_angstrom": [10.5, 10.5, 29.0], "elements": "O Si O O Si O O O O O O O Si Si O O Si Si O O Si O O O O O O Si Si O Si Si O Si Si Si O Si O O O Si Si O O O O O Si Si O O Si Si O O O O O O Si O O O O Si O O O O Si O O O O Hf O O Hf O O O O O O O Hf O O O O O O Hf O O O O Hf O O O Hf Hf O O Hf Hf O O O O O O O O Hf O Hf O Hf Hf O Hf O Hf O Hf O Hf Hf O Hf O O Hf O Hf Hf O O Hf O Hf Tl O Tl Ti Tl O O Tl Ti O Tl Tl O O O", "tags": "111010100010011100000100100111111011000101011111000100100001010010110010122222112211112221212122112212111122211111121222122221212111212122211211111111111111111", "positions_angstrom": [[5.28, 4.532, 10.05], [1.562, 6.771, 11.214], [1.166, 3.572, 14.948], [10.174, 3.996, 5.229], [7.045, 1.511, 11.595], [6.128, 1.006, 5.707], [7.678, 1.286, 10.048], [4.032, 7.667, 8.33], [0.287, 7.834, 7.545], [8.171, 8.088, 7.894], [5.812, 0.506, 11.624], [9.475, 1.37, 5.62], [5.433, 10.312, 6.601], [4.238, 3.499, 9.284], [9.906, 8.734, 9.915], [10.434, 1.761, 13.584], [9.619, 8.668, 8.295], [2.504, 10.096, 6.863], [2.319, 4.42, 5.608], [2.261, 8.677, 6.061], [0.765, 8.012, 6.0], [6.86, 7.177, 9.884], [1.303, 0.606, 6.49], [10.314, 9.224, 5.39], [0.319, 5.97, 10.601], [5.412, 8.695, 6.284], [7.575, 3.194, 5.531], [2.905, 4.057, 11.784], [5.025, 9.608, 11.926], [4.943, 1.999, 9.478], [9.772, 4.858, 11.167], [9.434, 0.51, 13.399], [9.948, 3.856, 9.842], [4.936, 7.294, 7.026], [5.703, 4.317, 11.633], [0.644, 3.181, 13.477], [6.409, 2.52, 7.833], [6.594, 1.3, 8.894], [6.242, 6.45, 7.473], [2.891, 3.522, 10.243], [8.523, 5.543, 8.453], [10.002, 8.652, 11.581], [10.264, 0.127, 6.274], [10.133, 10.155, 12.176], [1.935, 3.006, 12.509], [4.193, 9.917, 13.268], [10.209, 4.21, 12.606], [6.025, 8.379, 12.173], [9.132, 2.937, 5.938], [0.816, 5.0, 5.861], [6.099, 10.469, 8.084], [2.283, 7.588, 10.048], [6.217, 2.586, 6.208], [9.75, 4.507, 8.327], [2.497, 5.645, 11.94], [9.269, 3.171, 7.542], [0.504, 5.069, 7.459], [4.152, 6.164, 6.15], [0.719, 6.55, 5.297], [4.118, 9.355, 10.562], [3.755, 4.588, 6.38], [4.357, 3.849, 12.435], [2.544, 9.824, 8.455], [3.454, 4.271, 7.944], [0.865, 7.909, 12.138], [7.463, 6.754, 8.466], [6.734, 3.076, 11.775], [8.1, 1.146, 12.709], [3.888, 0.28, 6.46], [4.923, 3.544, 5.882], [3.287, 8.643, 9.379], [9.679, 10.195, 7.737], [1.184, 0.71, 19.895], [2.612, 2.432, 21.751], [10.386, 2.424, 21.946], [4.016, 7.674, 22.241], [2.644, 0.675, 23.702], [7.896, 0.676, 23.702], [2.379, 2.526, 16.269], [3.81, 7.758, 20.121], [10.38, 5.92, 21.95], [7.89, 4.175, 23.717], [3.744, 4.051, 16.36], [6.07, 5.801, 18.385], [3.617, 2.191, 18.054], [6.193, 2.916, 18.383], [9.263, 4.171, 22.241], [2.64, 4.172, 23.712], [0.205, 0.669, 23.761], [3.827, 4.14, 19.979], [2.604, 5.918, 21.754], [9.031, 0.64, 20.108], [7.853, 5.918, 21.756], [7.728, 6.043, 19.556], [7.863, 2.434, 21.756], [10.387, 9.419, 21.942], [6.433, 7.624, 20.045], [0.967, 6.256, 17.935], [1.354, 2.423, 23.333], [7.893, 7.672, 23.706], [1.237, 7.711, 19.999], [5.452, 7.678, 23.771], [4.082, 9.929, 15.24], [10.254, 0.597, 18.418], [9.009, 7.71, 20.148], [8.516, 4.186, 19.949], [4.016, 4.175, 22.241], [6.605, 2.426, 23.338], [5.133, 9.423, 21.949], [4.149, 8.04, 15.632], [1.055, 2.117, 17.723], [6.498, 0.617, 19.668], [0.946, 9.427, 18.058], [1.292, 4.139, 19.643], [3.675, 6.178, 18.157], [0.202, 7.672, 23.766], [4.691, 4.248, 18.137], [5.456, 0.675, 23.764], [9.268, 7.67, 22.238], [5.449, 4.175, 23.77], [7.562, 9.361, 19.628], [4.022, 0.677, 22.237], [2.641, 7.672, 23.708], [6.6, 5.924, 23.341], [5.137, 2.427, 21.948], [7.734, 2.326, 19.53], [5.129, 5.926, 21.955], [2.368, 9.462, 19.636], [2.61, 9.422, 21.753], [2.223, 5.92, 19.568], [10.296, 7.772, 18.525], [2.644, 0.768, 15.52], [1.353, 9.419, 23.333], [8.923, 9.433, 18.099], [7.862, 9.422, 21.754], [2.289, 2.427, 19.635], [0.199, 4.17, 23.767], [9.273, 0.671, 22.236], [6.603, 9.424, 23.335], [8.746, 6.54, 17.938], [8.334, 5.475, 11.296], [1.349, 5.919, 23.337], [6.121, 9.079, 18.156], [4.975, 0.497, 18.325], [0.885, 1.414, 10.085], [3.757, 0.639, 20.102], [2.154, 6.524, 15.685], [5.028, 7.591, 18.729], [7.428, 2.05, 15.684], [6.09, 5.683, 12.381], [8.778, 1.909, 17.89], [9.87, 4.395, 17.111], [7.208, 7.007, 11.632], [5.422, 0.47, 16.3], [5.464, 6.087, 15.018], [7.718, 8.679, 15.796], [9.055, 10.385, 14.799], [8.701, 7.964, 12.197], [3.705, 9.417, 18.128]]}, "structure_after_r2SCAN": {"cell_angstrom": [10.5, 10.5, 29.0], "elements": "O Si O O Si O O O O O O O Si Si O O Si Si O O Si O O O O O O Si Si O Si Si O Si Si Si O Si O O O Si Si O O O O O Si Si O O Si Si O O O O O O Si O O O O Si O O O O Si O O O O Hf O O Hf O O O O O O O Hf O O O O O O Hf O O O O Hf O O O Hf Hf O O Hf Hf O O O O O O O O Hf O Hf O Hf Hf O Hf O Hf O Hf O Hf Hf O Hf O O Hf O Hf Hf O O Hf O Hf Tl O Tl Ti Tl O O Tl Ti O Tl Tl O O O", "tags": "111010100010011100000100100111111011000101011111000100100001010010110010122222112211112221212122112212111122211111121222122221212111212122211211111111111111111", "positions_angstrom": [[5.148, 4.452, 10.071], [1.325, 6.771, 10.996], [0.621, 3.678, 14.704], [10.174, 3.996, 5.229], [6.654, 1.337, 11.726], [6.128, 1.006, 5.707], [7.432, 1.131, 10.232], [4.032, 7.667, 8.33], [0.287, 7.834, 7.545], [8.171, 8.088, 7.894], [5.307, 0.471, 11.797], [9.475, 1.37, 5.62], [5.433, 10.312, 6.601], [4.156, 3.418, 9.261], [9.814, 8.822, 9.924], [9.88, 1.963, 13.12], [9.619, 8.668, 8.295], [2.504, 10.096, 6.863], [2.319, 4.42, 5.608], [2.261, 8.677, 6.061], [0.765, 8.012, 6.0], [6.799, 7.219, 9.843], [1.303, 0.606, 6.49], [10.314, 9.224, 5.39], [-0.056, 6.147, 10.449], [5.412, 8.695, 6.284], [7.575, 3.194, 5.531], [2.667, 4.002, 11.635], [4.744, 9.43, 12.029], [4.899, 1.946, 9.408], [9.502, 4.945, 11.018], [9.174, 0.552, 13.427], [9.931, 3.869, 9.834], [4.936, 7.294, 7.026], [5.5, 4.233, 11.667], [0.227, 3.308, 13.219], [6.409, 2.52, 7.833], [6.594, 1.3, 8.894], [6.242, 6.45, 7.473], [2.772, 3.34, 10.151], [8.523, 5.543, 8.453], [9.86, 8.617, 11.583], [10.264, 0.127, 6.274], [9.892, 10.06, 12.318], [1.576, 3.05, 12.343], [3.853, 9.369, 13.369], [9.964, 4.521, 12.502], [5.96, 8.365, 12.131], [9.132, 2.937, 5.938], [0.816, 5.0, 5.861], [6.099, 10.469, 8.084], [2.014, 7.512, 9.764], [6.217, 2.586, 6.208], [9.75, 4.507, 8.327], [2.234, 5.582, 11.624], [9.269, 3.171, 7.542], [0.504, 5.069, 7.459], [4.152, 6.164, 6.15], [0.719, 6.55, 5.297], [3.878, 9.129, 10.659], [3.755, 4.588, 6.38], [4.076, 3.834, 12.378], [2.544, 9.824, 8.455], [3.454, 4.271, 7.944], [0.796, 7.926, 12.01], [7.463, 6.754, 8.466], [6.453, 2.931, 11.903], [7.66, 0.787, 12.837], [3.888, 0.28, 6.46], [4.923, 3.544, 5.882], [3.162, 8.565, 9.342], [9.679, 10.195, 7.737], [0.236, 0.658, 19.129], [1.677, 2.414, 21.085], [9.451, 2.406, 21.28], [3.081, 7.655, 21.575], [1.709, 0.657, 23.036], [6.961, 0.658, 23.037], [1.78, 2.359, 15.739], [2.914, 7.859, 19.296], [9.445, 5.902, 21.284], [6.955, 4.157, 23.051], [3.222, 3.878, 15.708], [5.216, 5.66, 17.73], [2.709, 2.287, 17.579], [5.255, 2.765, 17.872], [8.328, 4.153, 21.576], [1.705, 4.154, 23.046], [-0.73, 0.651, 23.095], [2.83, 4.126, 19.407], [1.668, 5.9, 21.088], [8.18, 0.619, 19.391], [6.918, 5.9, 21.09], [6.884, 6.01, 18.883], [6.928, 2.416, 21.09], [9.452, 9.401, 21.276], [5.59, 7.549, 19.263], [0.088, 6.23, 17.218], [0.419, 2.405, 22.668], [6.958, 7.653, 23.041], [0.318, 7.687, 19.308], [4.516, 7.66, 23.105], [3.325, 9.776, 15.293], [9.356, 0.556, 17.524], [8.123, 7.667, 19.47], [7.674, 4.159, 19.311], [3.081, 4.157, 21.575], [5.67, 2.408, 22.672], [4.198, 9.405, 21.284], [3.97, 7.865, 16.011], [0.229, 2.06, 17.005], [5.662, 0.671, 19.296], [0.018, 9.335, 17.328], [0.271, 4.126, 18.977], [2.742, 5.995, 17.56], [-0.734, 7.654, 23.1], [3.794, 4.178, 17.588], [4.521, 0.657, 23.098], [8.333, 7.651, 21.572], [4.514, 4.157, 23.104], [6.651, 9.37, 19.022], [3.087, 0.658, 21.572], [1.706, 7.653, 23.043], [5.665, 5.906, 22.676], [4.202, 2.409, 21.282], [6.934, 2.275, 18.924], [4.194, 5.908, 21.289], [1.443, 9.473, 18.9], [1.676, 9.404, 21.087], [1.265, 5.872, 18.93], [9.395, 7.73, 17.822], [1.962, 0.713, 14.754], [0.418, 9.401, 22.668], [7.958, 9.388, 17.432], [6.928, 9.404, 21.088], [1.256, 2.421, 19.03], [-0.736, 4.152, 23.102], [8.338, 0.653, 21.57], [5.668, 9.405, 22.67], [7.822, 6.51, 17.218], [7.997, 5.313, 11.083], [0.414, 5.901, 22.672], [5.036, 9.31, 17.791], [4.16, 0.702, 17.953], [0.798, 1.256, 10.272], [2.817, 0.608, 19.502], [1.826, 6.304, 15.26], [4.17, 7.507, 17.947], [6.141, 2.442, 15.28], [5.916, 5.608, 12.371], [7.841, 1.899, 17.187], [9.081, 4.308, 16.46], [7.038, 6.938, 11.597], [4.599, 0.633, 15.879], [5.606, 6.202, 14.994], [6.937, 9.275, 15.199], [9.044, 10.595, 14.916], [8.632, 7.748, 12.129], [2.585, 9.917, 17.243]]}, "run_times": ["melt and quench of 2 cells with the learned potential PET-MAD, 64 runs (159 atoms): 1,997 to 5,311 s each on 4 vCPUs (AMD EPYC, Intel Xeon).", "r²SCAN relaxation, 125 runs (159 atoms): 112 to 1,273 s each on 16 vCPUs (AMD EPYC, Intel Xeon).", "HSE06 single point, 4 runs (159 atoms): 459 to 720 s each on 16 vCPUs (AMD EPYC)."]}